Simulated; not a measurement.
{"kind": "the pinning of a ferroelectric domain wall by a point defect", "material": "Hf₀.₅Zr₀.₅O₂ (ordered, in planes that alternate along c)", "phase": "the polar orthorhombic phase (Pca2₁), with its long axis a, its polar and spacer layers of oxygen stacked along b, and its polar axis c. Its non-polar parent is taken as the cubic fluorite", "condition": "on its own relaxed lattice", "wall": "180° wall on (010), with the tetragonal pattern reversed and the polar layers in register, which is locally Pbca", "domains": "B is A under the operation (a,b,−c) about a cation's site of the cubic fluorite. The tetragonal pattern is the oxygen columns' alternating shift along a.", "route": "As the wall moves, the threefold oxygens pass through the cations' plane, into the next tetrahedron along c. A layer that is half switched shears towards the monoclinic phase, and isn't counted as a form of this wall.", "defect": "Ta in place of Hf paired with N in place of O, neutral", "site": "at (0, 0, 0) and (0.25, −0.25, −0.25) of the non-polar parent's cell. The oxygen's site has 3 cation neighbours in A and 3 in B", "method": "Plane-wave PAW DFT at 0 K, with no applied field and no zero-point energy, in our DFT code, whose builds are named with the runs below. The main method is r²SCAN+rVV10, on whose forces the structures were relaxed. The periodic cell has 168 sites and two walls, and is 35 Å long. Its vectors are held at the clean cell's, midway through a step. The defect repeats every 7.3 Å along the wall, one to 53 Å², and every energy is for that area. One wall was put at 4 places, 5.0 Å apart. At each, the defect began on its own site, wherever the switching had carried that, and its diffusion wasn't searched. Deep in a domain the defect lies 12.0 Å or more from either wall. Each time DFT relaxed it, the learned potential PET-MAD then relaxed 11 shaken copies, and DFT tried the lowest other forms that it found, and those from the wall's other places, if any. PET-MAD also relaxed up to 14 starts each time with one nearby oxygen moved by about 1 Å. DFT tried up to three low forms from those, and any like forms from the other places, short of a hop, which lowered none of the structures. Switching carries one part of the defect along, and a wall that leaves it behind wasn't calculated. A wall's stated distance leaves out any slide or lean of under a fifth of a step. At its lowest place, the host's moves and any empty site count from a clean cell whose wall lies only about there, which can shift them by 0.1 Å or more. A climbing elastic band joins each place to the next. It began on the clean wall's path, and on another too where PET-MAD found a lower one from other orders of the moving rows. The values in r²SCAN, PBEsol, LDA and HSE06 are single points on the main method's structures, stretched to each one's own lattice, which tend to agree better than separate relaxations would. Our DFT code's energies are on a shifted 2×2×1 k-mesh, at a cutoff of 540 eV (510 in HSE06). Its search for lower electronic states was on for each of those points, which were closed shells, without spin.", "numerical_checks": "For 55 cases in AlN, GaN and ZnO, a cell of 1.5 or 2 times the area, with longer columns, changed 54 bindings by 0.012 eV on average (7% of their mean size, and 0.15 eV at most, though some under 0.04 eV rose by half or more), and one by 0.22 eV, or 46% (GaN's N vacancy with a charge of +3, which took another form in the wider cell). But the barrier through the defect, less the clean wall's, fell in 46 of the 47 that have one, on average by about 100% of its mean size, and in nine enough to change its sign. For three defects in PbTiO₃, at 2.25 times the area, those two changes were 27% and 87%. For six at HfO₂'s Pbca wall, at twice the area, they were 7% and 104%, and for a charged vacancy the second changed sign. At another of HfO₂'s (010) walls three bindings fell by 8 to 38%, most for a charged vacancy that had held the wall partway through a step. So barriers, and such bindings, hold only for the cell that is named. Other walls of fluorites, and the niobates, hadn't been compared so. In 16 cases VASP's bindings on the same structures differed by 4% on average. Three times as many shaken copies changed none of 15 defects in AlN, HfO₂ and PbTiO₃ by over 1 meV, but shakes can miss a lower form altogether. Only fluorites can have had such starts, and the method says if they did. ", "series": ["The 180° wall on (010), with the tetragonal pattern reversed and the polar layers in register, which is locally Pbca, moving so that the threefold oxygens pass through the cations' plane, into the next tetrahedron along c, in Hf₀.₅Zr₀.₅O₂ (ordered, in planes that alternate along c), on its own relaxed lattice, with a defect at (0, 0, 0) and (0.25, −0.25, −0.25) of the non-polar parent's cell, in a supercell of 168 sites, changing the defect", "The 180° wall on (010), with the tetragonal pattern reversed and the polar layers in register, which is locally Pbca, moving so that the threefold oxygens pass through the cations' plane, into the next tetrahedron along c, with Ta in place of a cation paired with N in place of O, neutral, at (0, 0, 0) and (0.25, −0.25, −0.25) of the non-polar parent's cell, in a supercell of 168 sites, changing the crystal"], "lab_check": "No measured wall energy, barrier or binding energy was found for HfO₂ or ZrO₂, so these values are unchecked. Of the first twelve 180° walls calculated in Hf₀.₅Zr₀.₅O₂, the main method's lowest is the one that is locally Pbca, which is the one that has been imaged (PMC8814215). That is a weak test, since earlier calculations agree. A preprint's line scans find more La at two of HfO₂'s walls than in the domains (arXiv:2603.15041), and our mark, set beforehand, was that La paired with a vacancy binds by over 0.05 eV at more than half of the walls. It does so at four of the six that were calculated, one of them by only 0.07 eV, and the other two give no binding, since the vacancy hops. That too is weak, as it tests only a sign, and our rule for telling a hop was settled after those runs.", "frame": "The wall lies in the xy plane, with the domain A above it and B below, and a step moves it upwards, so that B grows. From the non-polar parent, A's cations are shifted against its anions towards +x, and B's towards −x, and at a 90° wall both towards +z as well. A row is a line of atoms along x.", "meanings": "The binding energy is how far the lowest of the wall's places lies below the defect deep in the domain that it prefers. It's about zero or negative for a defect that repels the wall. It's counted from the named site, and another may be far lower even in a domain. The highest climb is the largest rise from any place to a later one as the wall passes, where steps beyond those calculated are taken to have the clean barrier.", "binding_energy_eV": {"r²SCAN+rVV10": -0.004, "r²SCAN": -0.004, "PBEsol": -0.004, "LDA": -0.004, "HSE06": -0.004}, "energy_deep_in_B_less_that_deep_in_A_eV": {"r²SCAN+rVV10": 0.36, "r²SCAN": 0.369, "PBEsol": 0.333, "LDA": 0.33, "HSE06": 0.381}, "clean_wall's_barrier_eV": {"r²SCAN+rVV10": 0.743, "r²SCAN": 0.774, "PBEsol": 0.729, "LDA": 0.766, "HSE06": 0.849}, "barrier_of_the_step_through_the_defect_upwards_and_downwards_eV": {"r²SCAN+rVV10": [1.06, 0.763], "r²SCAN": [1.11, 0.802], "PBEsol": [1.002, 0.73], "LDA": [1.018, 0.749], "HSE06": [1.191, 0.872]}, "highest_climb_to_pass_the_defect_upwards_and_downwards_eV": {"r²SCAN+rVV10": [1.103, 0.763], "r²SCAN": [1.147, 0.802], "PBEsol": [1.062, 0.736], "LDA": [1.096, 0.772], "HSE06": [1.23, 0.872]}, "agreement": "Every method puts the defect's binding energy to the wall within 0.02 of zero. The methods agree on the sign of the barrier of the step through the defect, as the mean of its two directions, less the clean wall's, and span 35% of the largest value. The methods agree on the sign of the highest climb to pass the defect, in the harder direction, less the clean wall's barrier, and span 13% of the largest value.", "as_the_wall_passes": {"states": ["defect deep in A", "wall 8.2 Å below the pair's middle", "top of band 1", "wall 3.2 Å below the pair's middle", "top of band 2", "wall 1.9 Å above the pair's middle", "top of band 3", "wall 6.9 Å above the pair's middle", "defect deep in B"], "energies_eV": {"r²SCAN+rVV10": [0.0, 0.004, 0.783, 0.033, 1.093, 0.33, 1.088, 0.359, 0.36], "r²SCAN": [0.0, 0.004, 0.819, 0.036, 1.147, 0.345, 1.133, 0.369, 0.369], "PBEsol": [0.0, 0.004, 0.766, 0.03, 1.032, 0.302, 1.044, 0.331, 0.333], "LDA": [0.0, 0.004, 0.798, 0.026, 1.044, 0.294, 1.072, 0.328, 0.33], "HSE06": [0.0, 0.004, 0.901, 0.04, 1.23, 0.359, 1.219, 0.381, 0.381]}}, "in_r²SCAN+rVV10": {"clean_wall_energy_mJ_per_m2": -31, "single_domain": {"lattice_Å": {"a": 5.251, "b": 5.039, "c": 5.063}, "change_of_polarisation_as_the_wall_passes_by_Berry_phases_µC_per_cm2": 134.4}, "deep_in_A": {"Ta in place of Hf": {"distances_to_the_nearest_counter_ions_Å": [1.92, 1.94, 2.06, 2.08, 2.14, 2.22, 2.38, 3.29], "Bader_charge": 2.92}, "N in place of O": {"distances_to_the_nearest_counter_ions_Å": [1.92, 2.06, 2.18, 3.24], "Bader_charge": -1.59}, "from_the_first_part_to_the_second_Å": [-1.66, 0.44, -0.87], "furthest_move_of_a_host_atom": "O, by 0.10 Å"}, "deep_in_B": {"Ta in place of Hf": {"distances_to_the_nearest_counter_ions_Å": [1.92, 2.03, 2.04, 2.05, 2.06, 2.17, 2.2, 3.32], "Bader_charge": 3.04}, "N in place of O": {"distances_to_the_nearest_counter_ions_Å": [1.99, 2.07, 2.09, 3.23], "Bader_charge": -1.66}, "from_the_first_part_to_the_second_Å": [-3.21, 0.52, -0.98], "furthest_move_of_a_host_atom": "O, by 0.12 Å"}, "at_the_lowest_of_the_wall's_places": {"Ta in place of Hf": {"distances_to_the_nearest_counter_ions_Å": [1.92, 1.94, 2.06, 2.08, 2.14, 2.22, 2.38, 3.29], "Bader_charge": 2.92}, "N in place of O": {"distances_to_the_nearest_counter_ions_Å": [1.92, 2.06, 2.18, 3.25], "Bader_charge": -1.59}, "from_the_first_part_to_the_second_Å": [-1.66, 0.43, -0.87], "furthest_move_of_a_host_atom": "O, by 0.10 Å"}}, "from_the_last_filled_level_to_the_first_empty_one_on_the_k-mesh_deep_in_A_deep_in_B_and_at_the_lowest_place_eV": {"r²SCAN+rVV10": [3.64, 3.36, 3.63], "HSE06": [4.58, 4.28, 4.57], "with_the_walls_and_no_defect": {"r²SCAN+rVV10": 4.6, "HSE06": 5.72}}, "structure_in_r²SCAN+rVV10": {"about": "The atoms within 3.9 Å of the first-named part of the defect at the lowest of the wall's places, in Å from it.", "atoms": ["Ta 0.000 0.000 0.000", "N -1.658 0.433 -0.869", "O 0.759 -0.940 -1.515", "O 0.789 1.667 -0.908", "O -1.108 -1.423 1.038", "O 1.303 0.966 1.395", "O -1.154 1.180 1.491", "O 1.358 -1.634 1.077", "O -1.767 -2.227 -1.655", "Zr -2.433 2.231 0.084", "Zr -2.418 -0.382 2.433", "Zr 2.637 2.226 0.080", "O 3.338 0.437 -0.892", "Hf 0.106 2.581 2.429", "Zr 2.607 -0.393 2.412", "Zr -2.446 -0.388 -2.582", "Hf 0.112 -2.677 2.420", "O 0.791 -0.943 3.442", "Hf 0.067 2.562 -2.621", "Zr 2.635 -0.386 -2.602", "O 0.770 -3.564 -0.916", "Hf 0.071 -2.709 -2.610", "Zr -2.425 -3.024 0.080"]}, "run_times": ["r²SCAN+rVV10 relaxation of the unit cell in our DFT code, with starts or steps proposed by the learned potential PET-MAD, and its Berry phases (12 atoms): 55 s on 8 vCPUs (AMD EPYC).", "r²SCAN+rVV10 relaxations and elastic bands of a clean wall in our DFT code, with starts or steps proposed by the learned potential PET-MAD (84 atoms): 2,424 s on 8 vCPUs (AMD EPYC).", "r²SCAN+rVV10 single points in our DFT code, with a search for lower electronic states (84 atoms): 437 s on 8 vCPUs (AMD EPYC).", "r²SCAN+rVV10 relaxations and elastic bands of the clean wall in the defect's cell, in our DFT code, with starts or steps proposed by the learned potential PET-MAD (168 atoms): 2,375 s on 16 vCPUs (AMD EPYC).", "r²SCAN+rVV10 relaxations of the defect with the wall at one place, in our DFT code, with starts or steps proposed by the learned potential PET-MAD, 6 runs (168 atoms): 167 to 392 s each on 16 vCPUs (AMD EPYC, Intel Xeon, Intel Xeon 6975P-C).", "r²SCAN+rVV10 relaxations in our DFT code, where the defect's forms at the wall's places differed, from each other's: 6 s on 16 vCPUs (AMD EPYC).", "a search by the learned potential PET-MAD for forms of the defect with one anion moved far, and r²SCAN+rVV10 relaxations in our DFT code of any low ones, 6 runs: 97 to 266 s each on 16 vCPUs (AMD EPYC, AMD EPYC 9755, Intel Xeon, Intel Xeon 6975P-C).", "r²SCAN+rVV10 elastic bands of one step of the wall, in our DFT code, with starts or steps proposed by the learned potential PET-MAD, 3 runs (168 atoms): 1,199 to 1,809 s each on 16 vCPUs (Intel Xeon, Intel Xeon 6975P-C).", "r²SCAN+rVV10 single points in our DFT code, with a search for lower electronic states, 2 runs (168 atoms): 890 to 1,587 s each on 16 vCPUs (AMD EPYC).", "r²SCAN relaxation of the unit cell in our DFT code, with starts or steps proposed by the learned potential PET-MAD, and its Berry phases (12 atoms): 61 s on 8 vCPUs (AMD EPYC).", "r²SCAN single points in our DFT code, with a search for lower electronic states, 2 runs (168 atoms): 510 to 1,265 s each on 16 vCPUs (AMD EPYC).", "PBEsol relaxation of the unit cell in our DFT code, with starts or steps proposed by the learned potential PET-MAD, and its Berry phases (12 atoms): 62 s on 8 vCPUs (AMD EPYC).", "PBEsol single points in our DFT code, with a search for lower electronic states, 2 runs (168 atoms): 117 to 490 s each on 16 vCPUs (AMD EPYC, Intel Xeon).", "LDA relaxation of the unit cell in our DFT code, with starts or steps proposed by the learned potential PET-MAD, and its Berry phases (12 atoms): 55 s on 8 vCPUs (AMD EPYC).", "LDA single points in our DFT code, with a search for lower electronic states, 2 runs (168 atoms): 130 to 688 s each on 16 vCPUs (AMD EPYC, Intel Xeon).", "HSE06 relaxation of the unit cell in our DFT code, with starts or steps proposed by the learned potential PET-MAD (12 atoms): 60 s on 8 vCPUs (AMD EPYC).", "HSE06 single points in our DFT code, with a search for lower electronic states (168 atoms): 93 s on one H200.", "HSE06 single points in our DFT code, with a search for lower electronic states (168 atoms): 15,134 s on 16 vCPUs (Intel Xeon)."]}